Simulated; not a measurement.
{"formula": "AlTi3N4", "space_group": "Pm-3m", "property": "dilute substitutional solute", "of": {"solute": "O", "on_the_site_of": "N"}, "method": {"name": "r²SCAN supercell, relaxed in a fixed cell and corrected for its strain", "program": "dft", "known_error": "In pure non-magnetic metals, plain r²SCAN missed 22 measured heats of solution by 0.13 eV on average and up to 0.5, 32 changes of volume by 0.6 Å³ and up to 3.8, with transition metals' the worst, and 18 bindings with a vacancy by 0.07 eV and up to 0.2, and all three heats at saturation were 0.3 to 0.7 eV too high; no compound was checked."}, "notes": ["One atom of O took the place of one of N in a supercell of 72 atoms that repeats every 9.4 Å, and the atoms were relaxed in the fixed cell. Each of two unlike sites was calculated.", "No site between the atoms was calculated. Each relaxation kept its starting symmetry, so a lower form with less would have been missed. Zero-point motion and the entropy of vibrations are left out.", "Only the kinds of vacancy beside the solute were calculated, and the host's commonest may be another.", "An element's sites are numbered in the order in which the structure lists them."], "values": {"replaces": "N", "site": ["N", "1b", 0.5, 0.5, 0.5], "heat_of_solution_from_its_element_eV": -4.54, "chemical_potential_of_the_replaced_atom_for_that_heat_from_its_element_eV": -2.84, "heat_of_solution_at_saturation_eV": 0.69, "change_of_volume_Å3_per_solute_atom": 1.0, "strongest_binding_with_a_neighbouring_vacancy_that_is_not_rare_at_that_chemical_potential_eV": -0.08, "that_vacancy_is_of": "N"}, "structure": {"cell": {"a": 4.201}, "sites": [["Al", "1a", 0, 0, 0], ["Ti", "3c", 0, 0.5, 0.5], ["N", "1b", 0.5, 0.5, 0.5], ["N", "3d", 0.5, 0, 0]], "relaxed_in": "r²SCAN", "starting_structure": "an ordered model of a disordered alloy, made by putting other elements into a structure from the Materials Project or the Crystallography Open Database and relaxing it with the learned potential PET-OMat"}, "ground_state": {"method": "r²SCAN", "program": "dft", "energy_above_hull_meV_per_atom": 169, "magnetic_order": "none"}, "notes_on_the_results": {"notes": ["Its heat of solution on N1 is −4.54 eV, counted from O₂ molecules, so dissolving it gives off heat. That is for the growth of the host that favours the solute most, with a chemical potential, counted from the element at 0 K, of −2.84 eV for N, in equilibrium with solid AlN from the Materials Project and solid AlTi₄N₃ from the Materials Project. It would be −4.17 eV on N2. At saturation the heat on N1 is 0.69 eV, with chemical potentials, counted from the elements at 0 K, of −5.24 eV for O and −2.84 eV for N, in equilibrium with solid TiN from the Materials Project, solid Al₂O₃ from the Materials Project and solid AlTi₄N₃ from the Materials Project. The higher that is, the less dissolves there. The other elements' sites weren't calculated, and may be cheaper. The host lies 169 meV per atom above its competing phases, which set the chemical potentials. Its own atoms' are on average that much higher, and one element's may be several times that, which would shift the heats.", "Relaxing moves the nearest atoms: 6 Ti by 0.10 Å outwards on average. By the cell's stress and the host's bulk modulus, each atom of O would swell the crystal by 1.0 Å³, or 11% of a mean atom's volume. No moment was put on the solute.", "Its binding energy with a vacancy of N2 at 2.97 Å is −0.08 eV, so they repel. There the O, which is on N1, moves 0.02 Å away from the empty site. With other neighbours it is 0.51 eV for Ti at 2.10 Å. Each is counted from the solute and the vacancy in cells of their own, with every cell corrected for its strain. A lone vacancy takes 0.23 eV on N2 and 1.23 eV on Ti, in the growth for which the heat of solution is given. A kind that takes over 0.3 eV more than the cheapest is rare, and its binding doesn't count."]}, "run_times": {"this_property": ["Choice of a supercell: 2 s on 16 vCPUs (AMD EPYC).", "r²SCAN single point (8 atoms, 1,944 k-points): 44 s on 4 vCPUs (AMD EPYC).", "r²SCAN single point, 14 runs: from 16 s (8 atoms, 1,944 k-points) to 4.1 min (71 atoms, 6×6×6 k-mesh) on 16 vCPUs (AMD EPYC), summing to 24 min.", "r²SCAN relaxation in a fixed cell, 12 runs (3×3×3 k-mesh): from 18 s (72 atoms, 4 steps) to 87 s (71 atoms, 6 steps) on 16 vCPUs (AMD EPYC), summing to 9.1 min.", "Together these used 8.8 vCPU-hours.", "Its runs, timed or not, include those on the perfect crystal, but not any shared ones behind its elements' energies and its competing phases."]}}